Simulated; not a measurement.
{"formula": "KCdRhF6", "space_group": "Imma", "property": "spin–orbit splittings at the band edges", "method": {"name": "r²SCAN with spin–orbit coupling", "program": "dft", "known_error": "In our tests on 11 semiconductors with no atom heavier than tellurium, r²SCAN's split-off energies were typically 5% under the measured ones (in Carrier and Wei, arXiv:cond-mat/0403409), while its gaps are usually too narrow, and its spin splittings have had only one test against measurement (Sakano et al., arXiv:1205.3005)."}, "notes": ["The bands, and so the gap, were made self-consistent with spin–orbit coupling, with no atom moved.", "The crystal has an inversion, which with time reversal keeps every level twofold, so no band's spins are split.", "The remaining notes are on the crystal's structure and ground state.", "In our tests on compounds of Rh, Ir, Pd, Pt or Au with oxygen or a halogen, the gap in r²SCAN was typically 30 to 50% narrower than HSE06's, which may itself be too wide."], "values": {"r²SCAN_gap_without_the_coupling_eV": 1.61, "r²SCAN_gap_with_the_coupling_eV": 1.57, "valence_top_at": "Γ", "conduction_bottom_at": "Γ", "valence_spin_splitting_meV": 0, "valence_spin_splitting_coefficient_α_eV_Å": 0, "conduction_spin_splitting_meV": 0, "conduction_spin_splitting_coefficient_α_eV_Å": 0}, "structure": {"cell": {"a": 7.461, "b": 7.525, "c": 10.837}, "sites": [["K", "4e", 0, 0.25, 0.602], ["Cd", "4c", 0.25, 0.25, 0.25], ["Rh", "4a", 0, 0, 0], ["F", "4e", 0, 0.25, 0.3531], ["F", "4e", 0, 0.25, 0.9429], ["F", "16j", 0.1933, 0.023, 0.1233]], "relaxed_in": "r²SCAN", "starting_structure": "a calculated one from the Alexandria database"}, "ground_state": {"method": "r²SCAN", "program": "dft", "energy_above_hull_meV_per_atom": 60, "magnetic_order": "none"}, "notes_on_the_results": {"notes": ["Without the coupling, neither edge is a threefold level that lies clear of the other bands, so no split-off energy is given."]}, "run_times": {"this_property": ["r²SCAN+SOC single point with band energies (18 atoms, 3×3×3 k-mesh, with a search for the band edges over many further k-points): 9 s on 16 vCPUs (AMD EPYC)."]}}